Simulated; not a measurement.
{"formula": "La3MnInS7", "space_group": "P6_3", "property": "band gap and magnetic moments under pressure", "method": {"name": "r²SCAN, from cells of slightly less and more volume with the shape and atoms relaxed, at 0 K", "program": "dft", "known_error": "In our tests of r²SCAN on nine mostly stiff crystals without moments, the gap's dE/d ln V was on average 1.0 eV from the measured one and its dE/dP 7 meV per GPa, though a soft crystal's error per GPa can be many times that, and those tests say nothing of a magnet's slopes."}, "notes": ["The remaining notes are on the crystal's structure and ground state.", "r²SCAN can choose the wrong magnetic order, or give one to a crystal that really has none."], "caution": "Some of these results are doubtful; see the notes after them.", "values": {"gap_slope_with_pressure_meV_per_GPa": -10.8, "gap_slope_with_log_volume_eV": 0.57, "least_direct_gap_slope_with_log_volume_eV": 0.49, "log_moment_slope_with_log_volume": 0.15, "hydrostatic_bulk_modulus_GPa": 53.0}, "structure": {"cell": {"a": 10.237, "c": 6.33}, "sites": [["La", "6c", 0.1473, 0.375, 0], ["Mn", "2a", 0, 0, 0.3006], ["In", "2b", "1/3", "2/3", 0.4268], ["S", "2b", "1/3", "2/3", 0.8064], ["S", "6c", 0.0846, 0.5711, 0.2591], ["S", "6c", 0.095, 0.2321, 0.5672]], "relaxed_in": "r²SCAN", "starting_structure": "a guess, made by putting other elements into another crystal's structure, and relaxing or resizing it with learned potentials"}, "ground_state": {"method": "r²SCAN", "program": "dft", "energy_above_hull_meV_per_atom": 0, "band_gap_eV": 2.08, "magnetic_order": "antiferromagnetic"}, "notes_on_the_results": {"notes": ["With 2% less and more volume (steps of 0.02 in ln V), and the shape and atoms relaxed, in the same magnetic order, the pressure changes by +1.10 and −1.02 GPa, which is a bulk modulus of 53.0 GPa. Each 1% of volume changes a by 0.24% and c by 0.52%.", "The r²SCAN gap changes by −11 meV when squeezed and by +12 meV when stretched, so dE/d ln V is 0.57 eV and dE/dP is −10.8 meV per GPa.", "The least direct gap changes by −9 meV when squeezed and by +11 meV when stretched, so its dE/d ln V is 0.49 eV and its dE/dP is −9.3 meV per GPa.", "The integral of the spin density's size, which is 0.40 μB per atom, changes by −0.30% when squeezed and by +0.29% when stretched, so d ln m/d ln V is 0.15.", "A slope of under 1 eV in the volume is within the method's error, so even its sign is unsure.", "The remaining notes are on the crystal's structure and ground state.", "Without a U, the gap in r²SCAN of a compound with moments on an open d shell can be several times too narrow."]}, "run_times": {"this_property": ["r²SCAN relaxation in a fixed cell, 7 runs (24 atoms, 96 k-points, spin-polarised): from 34 s (3 steps) to 2.4 min (4 steps) on 16 vCPUs, summing to 8.9 min.", "r²SCAN single point with band energies, 3 runs (24 atoms, 96 k-points, bands at 40 k-points, spin-polarised): 29 to 77 s each on 16 vCPUs, summing to 2.3 min.", "Together these used 3.0 vCPU-hours."]}}